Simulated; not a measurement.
{"formula": "WMoS4", "space_group": "Amm2", "property": "point defect", "of": {"defect": "F on S's site", "site": ["S", "4d", 0, 0.1233, 0.3319]}, "method": {"name": "HSE06 supercell at one k-point, with the atoms held where r²SCAN+rVV10 left them after a search in PBEsol, and corrected for its size, with a higher spin's energy counted from its closed shell's by a second code", "program": "VASP 6.6.1, with our DFT code for the band gap and the permittivities, our DFT code for the energy of a higher spin against its closed shell, and pydefect 0.10.1 for the correction", "known_error": "Twenty donors' levels were 0.13 eV from measured ones on average, but the eight deeper than 0.1 eV were 0.3 off and the worst 1.2. None of those checks against measurement had a state whose energy was counted from its closed shell's by a second code, as one is here."}, "notes": ["Charges from +1 to −3 were calculated, in a supercell of 54 atoms whose images lie 9.5 Å apart. There, at one mean-value k-point, away from Γ, VASP relaxed 19 defect structures with PBEsol, and then, with r²SCAN+rVV10, the best at each charge that the defect held. A relaxation stops, often at its first step in the second functional, once it is predicted to gain under 4 meV more in the first or 8 meV in the second, and that gain is counted. One that runs out of steps may have up to 50 meV left. The size correction (after Kumagai and Oba) uses a static permittivity of 5.3 to 14.0 by axis. Of two sites it is on the one that is lowest at a charge of +1, by 0.07 eV in PBEsol. Its other charges were started only there, and on another site its levels may differ.", "The remaining notes are on the crystal's structure and ground state.", "The gap in r²SCAN+rVV10 is typically 20 to 30% too narrow, by our tests."], "caution": "The crystal's structure or ground state is in some doubt; see the notes after the results.", "values": {"host_band_gap_eV": 1.53, "stable_charges": [1, 0, -1], "transition_levels": [{"charges": "+1/0", "above_valence_band_eV": 0.67, "below_conduction_band_eV": 0.86}, {"charges": "0/-1", "above_valence_band_eV": 1.33, "below_conduction_band_eV": 0.2}]}, "structure": {"cell": {"a": 3.179, "b": 12.642, "c": 5.488}, "sites": [["W", "2a", 0, 0, 0], ["Mo", "2b", 0.5, 0, 0.4978], ["S", "4d", 0, 0.1233, 0.3319], ["S", "4e", 0.5, 0.1231, 0.8329]], "relaxed_in": "r²SCAN+rVV10", "starting_structure": "a calculated one from the Open Quantum Materials Database"}, "ground_state": {"method": "r²SCAN+rVV10", "program": "our DFT code", "energy_above_hull_meV_per_atom": 3, "magnetic_order": "none"}, "notes_on_the_results": {"notes": ["VASP then ran HSE06 on five of the defect's structures and on the perfect cell, with the atoms held. Those are the states that were stable in r²SCAN or might become so, and the hybrid hasn't tested any other charge. The valence-band top is the perfect cell's highest level, moved by r²SCAN's step from its k-point to the true top, and the gap of 1.5 eV is HSE06's by our DFT code. These values leave out spin–orbit coupling, which narrows the ground state's gap by 0.04 eV.", "As the Fermi level rises through the gap, the defect's charge goes from +1 to 0, then −1. (+1/0) lies 0.67 eV above the valence-band top and 0.86 eV below the conduction-band bottom. (0/−1) lies 1.33 eV above the valence-band top and 0.20 eV below the conduction-band bottom.", "Counting from the valence-band top, the study from r²SCAN+rVV10's energies, in the same gap, has (+1/0) at 0.74 eV; (0/−1) at 1.37 eV.", "At a charge of +1, it has 1 W at 2.18 Å and 2 Mo at 2.22 Å, where S had 1 W at 2.40 Å and 2 Mo at 2.41 Å, and lies 0.3 Å off the site. At a charge of 0, with one unpaired electron and 74% of the atoms' spin on one Mo, it has 1 W at 2.13 Å and 1 Mo at 2.17 Å, where S had 1 W at 2.40 Å and 2 Mo at 2.41 Å (of which 1 Mo is now 2.66 Å away), and lies 0.4 Å off the site. At a charge of −1, with two unpaired electrons and 73% of the atoms' spin on two Mo, it has 1 W at 2.06 Å and 1 Mo at 2.55 Å, where S had 1 W at 2.40 Å and 2 Mo at 2.41 Å (of which 1 Mo is now 2.63 Å away), and lies 0.4 Å off the site.", "Where a closed shell's last filled and first empty orbitals lay close in energy and were at least partly localised, our DFT code relaxed it in r²SCAN+rVV10 both without spin and as a triplet. For the charge of −1, where they lay 0.69 eV apart, the triplet was then relaxed in VASP too, and there it lies 0.04 eV lower than the closed shell, and so takes its place. So the spin at −1 is unsure in r²SCAN+rVV10. Our DFT code then ran HSE06 on both spins, each held at its own structure in r²SCAN+rVV10. The higher spin's energy is VASP's for the closed shell plus our DFT code's difference, and its atoms' spins are our DFT code's, by Hirshfeld's partition. In HSE06 the triplet at −1 is 0.17 eV lower than the closed shell, and takes its place. No state with opposed spins and no net moment was sought.", "Each charge's spin was chosen in PBEsol, unless a triplet was run as above, and at a k-point that splits degenerate levels, so a higher one may be the true one. Only the nearest neighbours are listed, so longer bonds may be left out.", "The remaining notes are on the crystal's structure and ground state.", "The crystal's relaxation moved far from the starting structure."]}, "run_times": {"this_property": ["Our DFT code, r²SCAN single point, 2 runs (6 atoms): 4 s (105 k-points) and 7 s (324 k-points) on 4 vCPUs (AMD EPYC).", "Our DFT code, r²SCAN single point with band energies, 4 runs (6 atoms): from 5 s (105 k-points, bands at 39 k-points) to 9 s (243 k-points, bands at 4 k-points) on 4 vCPUs (AMD EPYC), summing to 31 s.", "Our DFT code, HSE06 single point with band energies (6 atoms, 150 k-points, bands at 4 k-points): 50 s on 16 vCPUs (AMD EPYC).", "Our DFT code, r²SCAN DFPT Γ-point phonons, permittivity and Born charges with their ground state (6 atoms, 168 k-points, further k-points of its own for the field's response): 18 s on 16 vCPUs (AMD EPYC).", "pydefect, finite-size charge corrections, 34 runs: 2 to 5 s each on 4 vCPUs (AMD EPYC), summing to 91 s.", "Our DFT code, r²SCAN+rVV10 relaxation of a supercell's atoms, to compare its spins, 4 runs (54 atoms, 1 k-point): from 42 s (2 steps) to 4.9 min (spin-polarised, 6 steps) on 4 vCPUs (Intel Xeon), summing to 9.5 min.", "Our DFT code, HSE06 single point of a supercell, to compare its spins, 2 runs (54 atoms, 1 k-point): 1.7 min and 7.0 min (spin-polarised) on 4 vCPUs (Intel Xeon).", "Its runs, timed or not, include those on the perfect crystal, and the semilocal search for the defect's structures."]}}